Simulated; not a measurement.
{"material": "PbHf₀.₇₅Ti₀.₂₅O₃/PbSnO₃ on KTaO₃(001)", "family": "junctions of perovskite oxides", "design": {"substrate": "KTaO3", "face": "001", "first": "PbHf0.75Ti0.25O3", "second": "PbSnO3"}, "junction": "PbHf₀.₇₅Ti₀.₂₅O₃/PbSnO₃ on KTaO₃(001)", "structure": "perovskite", "substrate": "KTaO₃", "face": "(001)", "method": {"program": "dft", "version": "0.2.0 for most permittivities and relaxations of superlattices", "settings": "PAW at 520 eV. Each layer is relaxed in r²SCAN as a strained bulk crystal. Its band edges are those of a dielectric-dependent hybrid, which is PBE0 with its share of exact exchange set once to the inverse of the layer's electronic permittivity in r²SCAN. r²SCAN adds the shifts from a finer k-mesh and from spin–orbit coupling. The potentials at the atoms of an r²SCAN superlattice line up the two layers, whose middles are held while the interfaces relax, and the barriers are the mean of its two interfaces'."}, "check_against_measurements": {"summary": "The barrier for holes was compared with five measured junctions (Schafranek et al., 2011; Treske et al., 2015; Baniecki et al., 2017; Kim et al., 2019; Hoffmann et al., 2026), which are too few for a verdict. Two of the five are photoemission values that their authors think 0.3 and 0.4 eV too small, and two more junctions were left out since laboratories disagree. Its mean error was 0.58 eV in a value, more than the measured values' mean size of 0.34 eV, and 0.43 eV in a change between two junctions, which beats predicting no change (0.73 eV) only through one of the five. Two barriers calculated as 1.1 eV were measured as 0.16 and 0.30 eV, and one calculated as −0.54 eV as 0.15 eV. HSE06, which hadn't been chosen beforehand, did better on the same five, with 0.37 eV in a value and 0.16 eV in a change. The barrier for electrons did worse than predicting no change, with a mean error of 1.2 eV on six junctions, whose values were derived from valence offsets and gaps, or from tunnelling fits that their authors call underestimates (Kim et al., 2017 and 2019; Cho et al., 2021). Alloys and the gaps are unchecked.", "properties": {"barrier for holes": {"bar": "missed, with too few cases, an error in a change of 0.43 eV, against a bar of 0.35 and 0.73 for predicting no change, and an error in a value of 0.58 eV, against a bar of 0.17", "least_change_taken_as_resolved": "0.75 eV"}}, "failed": {"barrier for electrons": "an error in a change of 0.83 eV, against a bar of 0.13 and 0.27 for predicting no change"}}, "warnings": "An alloy is one small ordered cell, the interfaces are undoped, and the atoms don't vibrate. Whether a layer could be grown, or would relax its strain, separate or take another structure, is untested. Each bulk layer keeps a centre of inversion, so a ferroelectric is calculated unpolarised. The superlattice's free planes can polarise. In five junctions with a titanate, barring their moves in the plane changed the r²SCAN line-up by up to 0.05 eV. Relaxed in the DFT code's r²SCAN, eleven alloys' lattice constants lay from 0.1% below to 0.8% above the interpolated ones, so an alloy's strains can be out by that much. Two B cations in equal amounts are in rock-salt order, whose gap may be far from a random alloy's. The layers share an AO plane at one interface and a BO₂ plane at the other, and the barriers are the mean of the two. Those planes leave no charge even where the cations' valences differ, so any electron gas is left out.", "definitions": "The barrier for electrons is the second layer's conduction edge less the first's, and that for holes is the first's valence edge less the second's. Of the four methods, the last is the result, and the only one that the check against measurements speaks of. The substrate only sets the lattice in the plane. Strain is positive under tension, against a lattice that in an alloy is interpolated linearly between calculated ones.", "barriers_from_the_first_layer_into_the_second_eV": {"r²SCAN": {"electrons": -0.515, "holes": 0.287}, "HSE06": {"electrons": -0.547, "holes": 0.392}, "dielectric-dependent hybrid": {"electrons": -0.525, "holes": 0.454}, "that hybrid with spin–orbit coupling": {"electrons": -0.257, "holes": 0.456}}, "calculated_alignment": "staggered (type II)", "layers": [{"material": "PbHf₀.₇₅Ti₀.₂₅O₃", "is_an_ordered_model_of_an_alloy": true, "strains_along_the_cell_vectors_in_the_plane_percent": [-1.88, -1.88], "principal_strains_in_the_plane_percent": [-1.88, -1.88], "strain_along_the_growth_percent": 1.94, "mean_bonds_A": {"Hf–O": 2.073, "Ti–O": 1.977}, "mean_B_O_B_angles_degrees": {"in the plane": 160.2, "across the plane": 167.6}, "electronic_permittivity_r2scan": 6.2, "share_of_exact_exchange": 0.161, "orbitals_of_the_edges_r2scan": {"valence": {"O 2p": 0.753, "Pb 6s": 0.239}, "conduction": {"O 2p": 0.017, "Hf 5d": 0.195, "Ti 3d": 0.762, "Pb 6p": 0.023}}, "gap_eV": {"r²SCAN": 2.597, "HSE06": 3.198, "dielectric-dependent hybrid": 3.267, "that hybrid with spin–orbit coupling": 2.984}, "structure_before_relaxing_A": {"symbols": ["O", "O", "O", "O", "O", "O", "O", "O", "O", "O", "O", "O", "Hf", "Hf", "Hf", "Ti", "Pb", "Pb", "Pb", "Pb"], "cell": [[5.643, 0.0, 0.0], [0.0, 5.643, 0.0], [0.0, 0.0, 8.22705]], "positions": [[1.269675, 1.551825, -0.205655], [4.091175, 1.269675, 0.205655], [1.551825, 4.373325, -0.205655], [4.373325, 4.091175, 0.205655], [0.28218, 0.0, 2.056763], [2.53932, 2.8215, 2.056763], [1.269675, 1.551825, 4.31918], [4.091175, 1.269675, 3.907871], [1.551825, 4.373325, 4.31918], [4.373325, 4.091175, 3.907871], [-0.28218, 0.0, 6.170288], [3.10368, 2.8215, 6.170288], [0.0, 0.0, 0.0], [2.8215, 2.8215, 0.0], [0.0, 0.0, 4.113525], [2.8215, 2.8215, 4.113525], [2.8215, 0.0, 2.056763], [0.0, 2.8215, 2.056763], [2.8215, 0.0, 6.170288], [0.0, 2.8215, 6.170288]]}, "structure_after_relaxing_A": {"symbols": ["O", "O", "O", "O", "O", "O", "O", "O", "O", "O", "O", "O", "Hf", "Hf", "Hf", "Ti", "Pb", "Pb", "Pb", "Pb"], "cell": [[5.643, 0.0, 0.0], [0.0, 5.643, 0.0], [-0.045782, -0.016743, 8.292197]], "positions": [[1.023039, 1.737262, 8.296605], [3.900424, 1.080318, 0.176769], [1.696794, 4.545939, 8.115428], [4.574179, 3.888994, -0.004408], [0.146724, -0.164825, 2.07647], [2.650506, 2.974749, 2.118952], [1.554128, 1.321457, 4.136343], [4.279815, 1.558926, 3.965886], [1.317403, 4.067331, 4.326311], [4.04309, 4.3048, 4.155854], [5.450494, 0.148082, 6.215727], [2.946712, 2.651508, 6.173245], [0.0, -0.0, -0.0], [2.8215, 2.8215, -0.0], [-0.022891, -0.008372, 4.146098], [2.798609, 2.813128, 4.146098], [2.783535, -0.051388, 2.15053], [0.053906, 2.84498, 2.105131], [2.813683, 0.034645, 6.141667], [-0.099688, 2.781277, 6.187066]]}}, {"material": "PbSnO₃", "is_an_ordered_model_of_an_alloy": false, "strains_along_the_cell_vectors_in_the_plane_percent": [-2.01, -2.01], "principal_strains_in_the_plane_percent": [-2.01, -2.01], "strain_along_the_growth_percent": 2.45, "mean_bonds_A": {"Sn–O": 2.056}, "mean_B_O_B_angles_degrees": {"in the plane": 157.0, "across the plane": 168.1}, "electronic_permittivity_r2scan": 5.57, "share_of_exact_exchange": 0.18, "orbitals_of_the_edges_r2scan": {"valence": {"O 2p": 0.755, "Pb 6s": 0.226, "Pb 6p": 0.008}, "conduction": {"O 2s": 0.135, "O 2p": 0.243, "Sn 5s": 0.579, "Pb 6s": 0.041}}, "gap_eV": {"r²SCAN": 2.37, "HSE06": 3.043, "dielectric-dependent hybrid": 3.196, "that hybrid with spin–orbit coupling": 3.183}, "structure_before_relaxing_A": {"symbols": ["O", "O", "O", "O", "O", "O", "O", "O", "O", "O", "O", "O", "Sn", "Sn", "Sn", "Sn", "Pb", "Pb", "Pb", "Pb"], "cell": [[5.643, 0.0, 0.0], [0.0, 5.643, 0.0], [0.0, 0.0, 8.244038]], "positions": [[1.269675, 1.551825, -0.206112], [4.091175, 1.269675, 0.206112], [1.551825, 4.373325, -0.206112], [4.373325, 4.091175, 0.206112], [0.282134, 0.0, 2.061009], [2.539366, 2.8215, 2.061009], [1.551825, 1.269675, 4.328131], [4.373325, 1.551825, 3.915906], [1.269675, 4.091175, 4.328131], [4.091175, 4.373325, 3.915906], [-0.282134, 0.0, 6.183028], [3.103634, 2.8215, 6.183028], [0.0, 0.0, 0.0], [2.8215, 2.8215, 0.0], [0.0, 0.0, 4.122019], [2.8215, 2.8215, 4.122019], [2.8215, 0.0, 2.061009], [0.0, 2.8215, 2.061009], [2.8215, 0.0, 6.183028], [0.0, 2.8215, 6.183028]]}, "structure_after_relaxing_A": {"symbols": ["O", "O", "O", "O", "O", "O", "O", "O", "O", "O", "O", "O", "Sn", "Sn", "Sn", "Sn", "Pb", "Pb", "Pb", "Pb"], "cell": [[5.643, 0.0, 0.0], [0.0, 5.643, 0.0], [0.0, -0.065002, 8.343797]], "positions": [[1.131389, 1.623586, 8.243473], [3.952889, 1.132911, 0.100324], [1.690111, 4.445086, 8.243473], [4.511611, 3.954411, 0.100324], [0.217048, -0.016251, 2.085949], [2.604452, 2.805249, 2.085949], [1.690111, 1.10041, 4.272222], [4.511611, 1.656087, 4.071575], [1.131389, 3.92191, 4.272222], [3.952889, 4.477587, 4.071575], [5.425952, -0.048752, 6.257847], [3.038548, 2.772748, 6.257847], [-0.0, -0.0, 0.0], [2.8215, 2.8215, 0.0], [0.0, -0.032501, 4.171898], [2.8215, 2.788999, 4.171898], [2.759022, -0.016251, 2.085949], [0.062478, 2.805249, 2.085949], [2.883978, -0.048752, 6.257847], [-0.062478, 2.772748, 6.257847]]}}], "superlattice": {"thicknesses_A": {"PbHf₀.₇₅Ti₀.₂₅O₃": 22.8, "PbSnO₃": 27.1}, "atoms_held": [1, 3, 6, 8, 11, 14, 17, 20, 23, 26, 29, 31, 34, 36, 39, 42, 45, 48, 51, 53, 56, 59, 63, 66, 70, 73, 76, 79, 82, 85, 89, 92, 95, 98, 102, 105, 108, 111, 115, 118], "structure_before_relaxing_A": {"symbols": ["O", "O", "O", "O", "O", "O", "O", "O", "O", "O", "O", "O", "O", "O", "O", "O", "O", "O", "O", "O", "O", "O", "O", "O", "O", "O", "O", "O", "O", "O", "O", "O", "O", "Hf", "Hf", "Hf", "Hf", "Hf", "Hf", "Hf", "Hf", "Ti", "Ti", "Ti", "Pb", "Pb", "Pb", "Pb", "Pb", "Pb", "Pb", "Pb", "Pb", "Pb", "Pb", "O", "O", "O", "O", "O", "O", "O", "O", "O", "O", "O", "O", "O", "O", "O", "O", "O", "O", "O", "O", "O", "O", "O", "O", "O", "O", "O", "O", "O", "O", "O", "O", "O", "O", "O", "O", "O", "O", "O", "Sn", "Sn", "Sn", "Sn", "Sn", "Sn", "Sn", "Sn", "Sn", "Sn", "Sn", "Sn", "Sn", "Pb", "Pb", "Pb", "Pb", "Pb", "Pb", "Pb", "Pb", "Pb", "Pb", "Pb", "Pb", "Pb"], "cell": [[5.643, 0.0, 0.0], [0.0, 5.643, 0.0], [-0.1259, -0.2573, 49.920882]], "positions": [[1.068821, 1.754005, 0.004408], [1.023039, 1.737262, 8.296605], [0.977257, 1.720519, 16.588802], [3.854642, 1.063575, 8.468966], [3.80886, 1.046832, 16.761163], [1.616676, 4.305382, 49.744113], [1.696794, 4.545939, 8.115428], [1.651012, 4.529196, 16.407625], [4.528397, 3.872251, 8.287789], [4.482615, 3.855508, 16.579986], [0.146724, 5.478175, 2.07647], [0.100942, 5.461432, 10.368667], [0.05516, 5.444689, 18.660864], [2.650506, 2.974749, 2.118952], [2.604724, 2.958006, 10.411149], [2.558942, 2.941263, 18.703346], [1.554128, 1.321457, 4.136343], [1.508346, 1.304714, 12.42854], [1.462564, 1.287971, 20.720737], [4.279815, 1.558926, 3.965886], [4.234033, 1.542183, 12.258083], [4.188251, 1.52544, 20.55028], [1.317403, 4.067331, 4.326311], [1.271621, 4.050588, 12.618508], [1.225839, 4.033845, 20.910705], [4.04309, 4.3048, 4.155854], [3.997308, 4.288057, 12.448051], [3.951526, 4.271314, 20.740248], [5.450494, 0.148082, 6.215727], [5.404712, 0.131339, 14.507924], [2.946712, 2.651508, 6.173245], [2.90093, 2.634765, 14.465442], [2.855148, 2.618022, 22.757639], [-0.0, 0.0, 0.0], [5.597218, -0.016743, 8.292197], [5.551436, -0.033486, 16.584394], [2.775718, 2.804757, 8.292197], [2.729936, 2.788014, 16.584394], [5.620109, -0.008372, 4.146098], [5.574327, -0.025115, 12.438295], [5.528545, -0.041858, 20.730492], [2.798609, 2.813128, 4.146098], [2.752827, 2.796385, 12.438295], [2.707045, 2.779642, 20.730492], [2.783535, 5.591612, 2.15053], [2.737753, 5.574869, 10.442727], [2.691971, -0.084874, 18.734924], [0.053906, 2.84498, 2.105131], [0.008124, 2.828237, 10.397328], [-0.037658, 2.811494, 18.689525], [2.813683, 0.034645, 6.141667], [2.767901, 0.017902, 14.433864], [5.543312, 2.781277, 6.187066], [5.49753, 2.764534, 14.479263], [5.451748, 2.747791, 22.77146], [1.005488, 1.626295, 24.789167], [1.005488, 1.561293, 33.132964], [1.005488, 1.496291, 41.476761], [3.826988, 1.070618, 24.989815], [3.826988, 1.005616, 33.333612], [3.826988, 0.940614, 41.677409], [3.952889, 1.132911, 0.100324], [1.56421, 4.447795, 24.789167], [1.564211, 4.382793, 33.132964], [1.56421, 4.317791, 41.476761], [4.38571, 3.892118, 24.989815], [4.38571, 3.827116, 33.333612], [4.38571, 3.762114, 41.677409], [4.511611, 3.954411, 0.100324], [0.091147, -0.078544, 26.97544], [0.091147, -0.143546, 35.319237], [0.091147, -0.208548, 43.663034], [2.478552, 2.742956, 26.97544], [2.478552, 2.677954, 35.319237], [2.478552, 2.612952, 43.663034], [1.56421, 1.038117, 29.161713], [1.56421, 0.973115, 37.50551], [1.564211, 0.908113, 45.849307], [4.38571, 1.593794, 28.961066], [4.38571, 1.528792, 37.304863], [4.38571, 1.46379, 45.64866], [1.005488, 3.859617, 29.161713], [1.005488, 3.794615, 37.50551], [1.005488, 3.729613, 45.849307], [3.826988, 4.415294, 28.961066], [3.826988, 4.350292, 37.304863], [3.826988, 4.28529, 45.64866], [5.300051, -0.046043, 22.803541], [5.300052, -0.111045, 31.147338], [5.300052, -0.176047, 39.491135], [5.300051, -0.241049, 47.834932], [2.912648, 2.710455, 31.147338], [2.912648, 2.645453, 39.491135], [2.912648, 2.580451, 47.834932], [5.5171, -0.062293, 24.889491], [5.5171, -0.127295, 33.233288], [5.5171, -0.192297, 41.577085], [2.695599, 2.759207, 24.889491], [2.695599, 2.694205, 33.233288], [2.695599, 2.629203, 41.577085], [2.8215, 2.8215, 0.0], [5.5171, -0.094794, 29.061389], [5.5171, -0.159796, 37.405186], [5.5171, -0.224798, 45.748983], [2.695599, 2.726706, 29.061389], [2.6956, 2.661704, 37.405186], [2.6956, 2.596702, 45.748983], [2.633121, -0.078544, 26.97544], [2.633121, -0.143546, 35.319237], [2.633121, -0.208548, 43.663034], [-0.063423, 2.742956, 26.97544], [-0.063423, 2.677954, 35.319237], [-0.063423, 2.612952, 43.663034], [2.758077, -0.046043, 22.803541], [2.758077, -0.111045, 31.147338], [2.758077, -0.176047, 39.491135], [2.758077, -0.241049, 47.834932], [5.454622, 2.710455, 31.147338], [5.454622, 2.645453, 39.491135], [5.454621, 2.580451, 47.834932]]}, "structure_after_relaxing_A": {"symbols": ["O", "O", "O", "O", "O", "O", "O", "O", "O", "O", "O", "O", "O", "O", "O", "O", "O", "O", "O", "O", "O", "O", "O", "O", "O", "O", "O", "O", "O", "O", "O", "O", "O", "Hf", "Hf", "Hf", "Hf", "Hf", "Hf", "Hf", "Hf", "Ti", "Ti", "Ti", "Pb", "Pb", "Pb", "Pb", "Pb", "Pb", "Pb", "Pb", "Pb", "Pb", "Pb", "O", "O", "O", "O", "O", "O", "O", "O", "O", "O", "O", "O", "O", "O", "O", "O", "O", "O", "O", "O", "O", "O", "O", "O", "O", "O", "O", "O", "O", "O", "O", "O", "O", "O", "O", "O", "O", "O", "O", "Sn", "Sn", "Sn", "Sn", "Sn", "Sn", "Sn", "Sn", "Sn", "Sn", "Sn", "Sn", "Sn", "Pb", "Pb", "Pb", "Pb", "Pb", "Pb", "Pb", "Pb", "Pb", "Pb", "Pb", "Pb", "Pb"], "cell": [[5.643, 0.0, 0.0], [0.0, 5.643, 0.0], [-0.1259, -0.2573, 49.920882]], "positions": [[1.117209, 1.712023, 0.014633], [1.023039, 1.737262, 8.296605], [0.984274, 1.716879, 16.586297], [3.854642, 1.063575, 8.468966], [3.814087, 1.048261, 16.759975], [1.556009, 4.245025, 49.788625], [1.696794, 4.545939, 8.115428], [1.650886, 4.524281, 16.413653], [4.528397, 3.872251, 8.287789], [4.484891, 3.855888, 16.585043], [0.122835, 5.521142, 2.074361], [0.100942, 5.461432, 10.368667], [0.051561, 5.449007, 18.672598], [2.615662, 2.99828, 2.133837], [2.604724, 2.958006, 10.411149], [2.584662, 2.887678, 18.713663], [1.55342, 1.322846, 4.144486], [1.508346, 1.304714, 12.42854], [1.498895, 1.2506, 20.733922], [4.291642, 1.600397, 3.988302], [4.234033, 1.542183, 12.258083], [4.210019, 1.50847, 20.568477], [1.286754, 4.067722, 4.320892], [1.271621, 4.050588, 12.618508], [1.223026, 3.991811, 20.884485], [4.002194, 4.347395, 4.154327], [3.997308, 4.288057, 12.448051], [3.964216, 4.257388, 20.728003], [5.447889, 0.15157, 6.215537], [5.404712, 0.131339, 14.507924], [2.925102, 2.683365, 6.169196], [2.90093, 2.634765, 14.465442], [2.893653, 2.599832, 22.7685], [-0.014159, -0.001281, -0.005745], [5.597218, -0.016743, 8.292197], [5.55778, -0.032646, 16.591238], [2.775718, 2.804757, 8.292197], [2.731248, 2.791745, 16.580855], [5.61147, -0.010831, 4.142356], [5.574327, -0.025115, 12.438295], [5.54889, -0.04127, 20.747656], [2.801753, 2.801127, 4.163224], [2.752827, 2.796385, 12.438295], [2.711496, 2.797037, 20.708093], [2.767721, 5.554096, 2.140027], [2.737753, 5.574869, 10.442727], [2.717936, -0.027174, 18.7527], [0.066915, 2.829118, 2.106455], [0.008124, 2.828237, 10.397328], [-0.051909, 2.821955, 18.700746], [2.807199, 0.003683, 6.137371], [2.767901, 0.017902, 14.433864], [5.56285, 2.772761, 6.186161], [5.49753, 2.764534, 14.479263], [5.45166, 2.767659, 22.789241], [0.991343, 1.65508, 24.841363], [1.005488, 1.561293, 33.132964], [1.012849, 1.491633, 41.521168], [3.821226, 1.057921, 25.01146], [3.826988, 1.005616, 33.333612], [3.835799, 0.9429, 41.690374], [3.931156, 1.143201, 0.170271], [1.588719, 4.46681, 24.71202], [1.564211, 4.382793, 33.132964], [1.565674, 4.314563, 41.445205], [4.420928, 3.867609, 24.877154], [4.38571, 3.827116, 33.333612], [4.396421, 3.753548, 41.648473], [4.495111, 3.939172, 0.032045], [0.063888, -0.226762, 26.961769], [0.091147, -0.143546, 35.319237], [0.072463, -0.346562, 43.663061], [2.509516, 2.899853, 26.950998], [2.478552, 2.677954, 35.319237], [2.503089, 2.75118, 43.663664], [1.560488, 1.042982, 29.087608], [1.56421, 0.973115, 37.50551], [1.575467, 0.892301, 45.771357], [4.379059, 1.589747, 28.918062], [4.38571, 1.528792, 37.304863], [4.38216, 1.46635, 45.599658], [1.00859, 3.863537, 29.191611], [1.005488, 3.794615, 37.50551], [1.007075, 3.731155, 45.900408], [3.819377, 4.425622, 29.007925], [3.826988, 4.350292, 37.304863], [3.818761, 4.288125, 45.729784], [5.380793, 0.055957, 22.821983], [5.310377, -0.017453, 31.141945], [5.300052, -0.176047, 39.491135], [5.361783, -0.103408, 47.816787], [2.898082, 2.61646, 31.140728], [2.912648, 2.645453, 39.491135], [2.878539, 2.40871, 47.836787], [5.526227, -0.056003, 24.883023], [5.5171, -0.127295, 33.233288], [5.52059, -0.192981, 41.575719], [2.704353, 2.761996, 24.848599], [2.695599, 2.694205, 33.233288], [2.700529, 2.62672, 41.577311], [2.808319, 2.824628, 0.03556], [5.515809, -0.095439, 29.054332], [5.5171, -0.159796, 37.405186], [5.511824, -0.221842, 45.744527], [2.696396, 2.731118, 29.0467], [2.6956, 2.661704, 37.405186], [2.691238, 2.593282, 45.753212], [2.645118, -0.134322, 26.97634], [2.633121, -0.143546, 35.319237], [2.63876, -0.267582, 43.676292], [-0.058978, 2.795615, 26.942063], [-0.063423, 2.677954, 35.319237], [-0.06649, 2.664054, 43.646236], [2.752063, 0.047519, 22.757846], [2.751085, -0.061966, 31.134452], [2.758077, -0.176047, 39.491135], [2.723157, -0.180224, 47.808165], [5.453826, 2.669153, 31.147434], [5.454622, 2.645453, 39.491135], [5.441103, 2.537657, 47.84661]]}}, "run_times": ["r²SCAN relaxation of a strained layer in the DFT code, 4 runs (20 atoms): 27 to 141 s each on 16 vCPUs (AMD EPYC, Intel Xeon).", "r²SCAN bands and permittivity of a strained layer in the DFT code, 2 runs (20 atoms): 78 to 140 s each on 16 vCPUs (AMD EPYC).", "r²SCAN, HSE06, dielectric-dependent hybrid and spin–orbit levels of a strained layer in the DFT code, 2 runs (20 atoms): 104 to 251 s each on 16 vCPUs (AMD EPYC).", "r²SCAN relaxation of the superlattice (120 atoms): 263 s on 16 vCPUs (AMD EPYC)."]}